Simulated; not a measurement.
{"formula": "Ta3Mn", "space_group": "P4/mmm", "property": "electric field gradients and quadrupole couplings", "method": {"name": "r²SCAN", "program": "dft", "known_error": "In our tests on 74 crystals, 83 quadrupole couplings of various elements lay typically 10% from the measured ones, and within 25% four times in five, though small ones can be far off."}, "notes": ["The gradients are for atoms at rest. Vzz is the tensor's principal value of largest size. A coupling is the size of eQVzz/h, for the isotope's tabulated quadrupole moment Q (Stone, IAEA, INDC(NDS)-0833, 2021). A site's number counts its element's sites in the structure's order.", "Spin–orbit coupling is left out, which can move the gradients at and beside Ta. In our tests it moved some heavy elements' by next to nothing, and Bi's in Bi₂Se₃ by over half."], "caution": "Some of these results are doubtful; see the notes after them.", "values": {"sites": {"Ta1": {"Vzz_1e21_V_per_m2": 10.6, "asymmetry": 0.0, "isotope": "181Ta", "quadrupole_coupling_size_MHz": 816, "highest_NQR_line_MHz": 175}, "Ta2": {"Vzz_1e21_V_per_m2": 5.3, "asymmetry": 0.0, "isotope": "181Ta", "quadrupole_coupling_size_MHz": 407, "highest_NQR_line_MHz": 87.1}, "Mn": {"Vzz_1e21_V_per_m2": -2.33, "asymmetry": 0.0, "Vzz_axis": "along c", "isotope": "55Mn", "quadrupole_coupling_size_MHz": 18.6, "highest_NQR_line_MHz": 5.57}}}, "structure": {"cell": {"a": 3.125, "c": 6.616}, "sites": [["Ta", "1a", 0, 0, 0], ["Ta", "2h", 0.5, 0.5, 0.273], ["Mn", "1b", 0, 0, 0.5]], "relaxed_in": "r²SCAN", "starting_structure": "a calculated one from the Alexandria database"}, "ground_state": {"method": "r²SCAN", "program": "dft", "energy_above_hull_meV_per_atom": 51, "magnetic_order": "none"}, "notes_on_the_results": {"notes": ["By Löwdin's projections, Mn's d orbitals hold 5.96 electrons, and dxy + dx²−y² − (dxz + dyz)/2 − dz² is −0.05, with z along the axis of Vzz. These counts move charge from anions to cations, so they compare only between sites with like neighbours, and to about 0.03 electron. A positive imbalance makes Vzz more positive, but uneven p orbitals, which aren't counted, often outweigh it.", "At Ta1 and Ta2, a coarser mesh of k-points may change the gradient by up to a quarter, or by 0.04 × 10²¹ V/m² where it is small."]}, "run_times": {"this_property": ["r²SCAN single point with electric field gradients (4 atoms, 15,000 k-points): 16 s on 16 vCPUs (AMD EPYC).", "r²SCAN single point with electric field gradients (4 atoms, 6,084 k-points): 24 s on 4 vCPUs (Intel Xeon).", "r²SCAN single point (4 atoms, 3,150 k-points): 22 s on 4 vCPUs (Intel Xeon).", "Together these used 7.3 vCPU-minutes."]}}